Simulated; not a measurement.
{"formula": "Rb2AgCaF6", "space_group": "P4/mmm", "property": "magnetocrystalline anisotropy and orbital moments", "method": {"name": "r²SCAN with spin–orbit coupling, by second variation with a local stand-in for r²SCAN's exchange–correlation kernel in the spins' response", "program": "dft", "known_error": "On 20 ferromagnetic metals in our tests, given their measured structures and orders, it had the measured easy direction for 15 and the anisotropy constant within a factor of two for 10, but another order can reverse its sign."}, "notes": ["These values belong to the calculated collinear order, which may well not be the real one, and another order would have others.", "The finest k-mesh has 1,152 points, with 187 empty bands and a smearing of 0.1 eV.", "An element's sites are numbered as they come in the structure.", "The remaining notes are on the crystal's structure and ground state.", "Without a U, r²SCAN can turn an insulating oxide or halide with moments into a metal.", "r²SCAN can give a metal moments that are too large, or that the real one lacks, and can choose the wrong order."], "caution": "The crystal's structure or ground state is in some doubt; see the notes after the results.", "values": {"anisotropy_constant_MJ_per_m3": null}, "structure": {"cell": {"a": 4.428, "c": 8.747}, "sites": [["Rb", "2g", 0, 0, 0.2388], ["Ag", "1c", 0.5, 0.5, 0], ["Ca", "1d", 0.5, 0.5, 0.5], ["F", "2e", 0, 0.5, 0.5], ["F", "2f", 0, 0.5, 0], ["F", "2h", 0.5, 0.5, 0.245]], "relaxed_in": "r²SCAN", "starting_structure": "a calculated one from the Alexandria database"}, "ground_state": {"method": "r²SCAN", "program": "dft", "energy_above_hull_meV_per_atom": 16, "magnetic_order": "antiferromagnetic", "kind_of_order_is_decided_in_this_method": false}, "notes_on_the_results": {"notes": ["None of the figures below is given as a value, since it is an oxide or a halide that comes out as a metal, which is often false and then spoils the anisotropy.", "Spin–orbit coupling is added to the collinear state by second variation. In r²SCAN the spin moments within atomic spheres are Ag ±0.54, F2 ±0.11, F3 ±0.08 μB.", "The easy axis comes out as c. Spins at right angles to it, along a, cost 0.354 meV per magnetic atom more, so K = 0.331 MJ/m³, to within about 0.006 from the k-points and their smearing.", "Orbital moments within atomic spheres, in second variation, with the spins along c and then along a, and positive where parallel to the atom's spin: Ag 0.070 and 0.113; F2 −0.004 and −0.003; F3 0.000 and −0.004 μB.", "In the calculated order, spins are parallel out to 6.26 Å, and opposed in all of the Ag–Ag pairs at 8.75 Å and in none at 8.86 Å. The real crystal's pattern can be another.", "The remaining notes are on the crystal's structure and ground state.", "The magnetic order is undecided, since the lowest states are too close to rank with confidence."]}, "run_times": {"this_property": ["r²SCAN single point with force-theorem magnetic anisotropy, 2 runs (20 atoms, 144 k-points, spin-polarised): 65 s and 1.7 min (1,152-point k-mesh for the non-self-consistent bands) on 16 vCPUs.", "pymatgen, Ewald sums of magnetic dipoles: 1 s on 4 vCPUs (AMD EPYC).", "Together these used 44 vCPU-minutes."]}}